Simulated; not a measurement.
{"formula": "UAu2", "space_group": "P6/mmm", "property": "dilute substitutional solute", "of": {"solute": "Si"}, "method": {"name": "r²SCAN supercell, relaxed in a fixed cell and corrected for its strain", "program": "dft", "known_error": "In pure non-magnetic metals, plain r²SCAN missed 22 measured heats of solution by 0.13 eV on average and up to 0.5, 32 changes of volume by 0.6 Å³ and up to 3.8, with transition metals' the worst, and 18 bindings with a vacancy by 0.07 eV and up to 0.2, and all three heats at saturation were 0.3 to 0.7 eV too high; no compound was checked; no magnet was checked in this functional."}, "notes": ["One atom of Si took the place of one of U in an antiferromagnetic supercell of 48 atoms that repeats every 10.4 Å, and the atoms were relaxed in the fixed cell.", "The values leave out spin–orbit coupling.", "The remaining notes are on the crystal's structure and ground state.", "A measured crystal that otherwise matches it is reported with a distortion to a lower symmetry, which the calculated one lacks.", "A partly filled 5f shell has several states in r²SCAN, and a calculation can end in one that is up to 0.1 eV per atom above the lowest, with another gap and another ranking of the magnetic orders. In our tests, r²SCAN's volumes for metals with moments on uranium ran from 4% too small to 7% too large.", "DFT can miss strong correlation in the 5f bands of uranium, so the real states at the Fermi level may be quite different.", "r²SCAN can give a metal moments that are too large, or that the real one lacks, and can choose the wrong order."], "caution": "Some of these results are doubtful; see the notes after them.", "structure": {"cell": {"a": 4.794, "c": 3.152}, "sites": [["U", "1a", 0, 0, 0], ["Au", "2d", "1/3", "2/3", 0.5]], "relaxed_in": "r²SCAN", "starting_structure": "a calculated one from the Materials Project"}, "values": {"heat_of_solution_from_its_element_eV": null, "heat_of_solution_at_saturation_eV": null, "change_of_volume_Å3_per_solute_atom": null}, "ground_state": {"method": "r²SCAN", "program": "dft", "energy_above_hull_meV_per_atom": 0, "magnetic_order": "antiferromagnetic"}, "notes_on_the_results": {"notes": ["Those differ slightly, which adds to the error of any difference between the runs, and can by itself fail a check.", "With the Si on Au, which might be the cheapest site, the cell gave no energy. The calculation didn't finish. So the numbers below are only as calculated, and none counts as a value.", "Its heat of solution on U is 0.88 eV, counted from Si (space group Fd-3m). That is for the growth of the host that favours the solute most, with a chemical potential, counted from the element at 0 K, of −1.07 eV for U, in equilibrium with solid UAu₄ from OQMD. At saturation the heat on U is 1.13 eV, with chemical potentials, counted from the elements at 0 K, of −0.26 eV for Si and −1.07 eV for U, in equilibrium with solid UAu₄ from OQMD and solid UAu₂Si₂ from the Materials Project. That heat depends on how stable solid UAu₄ really is, for which only a predicted structure was used. The higher the heat at saturation, the less dissolves.", "Relaxing moves the nearest atoms: 2 U by 0.24 Å inwards; 12 Au by 0.01 Å inwards on average. The Si ends 0.91 Å off the site, and as nearest neighbours has 4 Au at 2.59 Å and 2 U at 3.07 Å. By the cell's stress and the host's bulk modulus, each atom of Si would swell the crystal by 14.3 Å³, or 68% of a mean atom's volume. For the fixed cell's strain, 0.05 eV has been taken off its energy there. For a large misfit, larger cells changed the heats by up to 0.2 eV in our three tests, and may change them by more. The Si itself has next to no moment. The cell has a net moment of 3.00 μB.", "No site between the atoms was calculated. The cell that gave an energy was relaxed again after the Si had been pushed 0.3 Å off its place, so that no symmetry could hold it. That lowered the cell's energy by 0.34 eV for the lone Si on U, and the results above are for that form. A lower form may still have been missed. Zero-point motion and the entropy of vibrations are left out.", "The remaining notes are on the crystal's structure and ground state.", "The ground state's moments on uranium are the spins alone, without the orbital moments that spin–orbit coupling brings. The real moments on uranium, and their order, may be quite different, and in many such metals they vanish.", "In its magnetic order, a distortion strains the crystal by up to 0.3%, which is averaged out in the structure that is given."]}, "run_times": {"this_property": ["Choice of a supercell: 2 s on 16 vCPUs (AMD EPYC).", "r²SCAN single point, 2 runs (6 atoms, 1,512 k-points, spin-polarised): 19 s each on 16 vCPUs (Intel Xeon).", "r²SCAN single point (48 atoms, 189 k-points, spin-polarised): 45 min on 32 vCPUs (Intel Xeon).", "r²SCAN single point, 2 runs (spin-polarised): 71 s (6 atoms, 1,512 k-points) and 3.8 h (48 atoms, 189 k-points) on 16 vCPUs (Intel Xeon).", "r²SCAN relaxation in a fixed cell (48 atoms, 3×3×3 k-mesh, spin-polarised, 4 steps): 21 min on 16 vCPUs (Intel Xeon).", "r²SCAN relaxation in a fixed cell, 2 runs (48 atoms, 3×3×3 k-mesh, spin-polarised, 5 steps): 1.7 to 2.6 h each on 32 vCPUs (Intel Xeon).", "r²SCAN single point, with its SCF unconverged (48 atoms, 189 k-points, spin-polarised): 2.8 h on 16 vCPUs (Intel Xeon).", "r²SCAN single point, with its SCF unconverged, 2 runs (48 atoms, 189 k-points, spin-polarised): 2.4 to 3.4 h each on 32 vCPUs (Intel Xeon).", "r²SCAN single point, out of memory, 2 runs (48 atoms, 189 k-points, spin-polarised): 3 to 4 s each on 32 vCPUs (Intel Xeon).", "r²SCAN relaxation in a fixed cell, with its SCF unconverged, 2 runs (48 atoms, 3×3×3 k-mesh, spin-polarised): 17 to 24 min each on 16 vCPUs (Intel Xeon).", "r²SCAN relaxation in a fixed cell, 2 runs (48 atoms, 3×3×3 k-mesh, spin-polarised): 26 min (5 steps) and 63 min (9 steps) on 16 vCPUs (Intel Xeon).", "Together these used 498 vCPU-hours.", "Its runs, timed or not, include those on the perfect crystal, but not any shared ones behind its elements' energies and its competing phases."]}}